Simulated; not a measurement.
{"formula": "ZnInGaO4", "space_group": "R3m", "property": "point defect", "of": {"defect": "Be on In's site"}, "method": {"name": "HSE06 supercell at one k-point, with the atoms relaxed from where r²SCAN left them after a search in PBEsol, and corrected for its size, with r²SCAN's changes of energy in a larger supercell of 175 atoms", "program": "VASP 6.6.1, with our DFT code for the band gap and the permittivities, and pydefect 0.10.1 for the correction", "known_error": "Only two deep acceptors' levels were checked, which were 0.06 and 0.13 eV deeper than measured; it binds localised holes less deeply than our study in r²SCAN, by up to 2 eV in the widest gaps; those tests had no larger supercell and no relaxation in the hybrid. This method failed a later check on impurities of many sorts, though it would have passed without the cases in Ge. It missed 11 of 52 measured levels, and we allowed at most a fifth. With each missed one put at a band edge, it was off by 17% of the gap on average, and a guess of mid-gap by 24%. That leaves out 54 more, which it hadn't settled or hadn't been run for. Of the 33 in hosts other than Ge it missed 2, and was off by 9%, against that guess's 24%."}, "notes": ["Charges from +3 to −1 were calculated, in a supercell of 63 atoms whose images lie 9.9 Å apart. There, at one mean-value k-point, away from Γ, VASP relaxed 26 defect structures with PBEsol, and then, with r²SCAN, the best at each charge that the defect held. A relaxation stops, often at its first step in the second functional, once it is predicted to gain under 4 meV more in the first or 8 meV in the second, and that gain is counted. One that runs out of steps may have up to 50 meV left. The size correction (after Kumagai and Oba) uses a static permittivity of 9.4 to 13.0 by axis.", "This Be has no valence electron left to give once the defect's charge is −1, so at +1 and +3 the further holes are on the host's atoms. Only the nearest neighbours are listed, so longer bonds may be left out.", "The remaining notes are on the crystal's structure and ground state.", "The gap of an oxide of Zn, Cd, In or tetravalent Sn in r²SCAN is often half the real one."], "caution": "Some of these results are doubtful; see the notes after them.", "values": {"host_band_gap_eV": 3.03, "stable_charges": [3, 2, 1, -1], "transition_levels": [{"charges": "+3/+2", "above_valence_band_eV": 0.51, "below_conduction_band_eV": 2.52}, {"charges": "+2/+1", "above_valence_band_eV": 0.77, "below_conduction_band_eV": 2.26}, {"charges": "+1/-1", "above_valence_band_eV": 1.05, "below_conduction_band_eV": 1.98}]}, "structure": {"cell": {"a": 3.311, "c": 25.764}, "sites": [["Zn", "3a", 0, 0, 0], ["In", "3a", 0, 0, 0.2157], ["Ga", "3a", 0, 0, 0.4316], ["O", "3a", 0, 0, 0.0977], ["O", "3a", 0, 0, 0.3553], ["O", "3a", 0, 0, 0.5074], ["O", "3a", 0, 0, 0.9235]], "relaxed_in": "r²SCAN", "starting_structure": "a calculated one from the Materials Project"}, "ground_state": {"method": "r²SCAN", "program": "our DFT code", "energy_above_hull_meV_per_atom": 22, "magnetic_order": "none"}, "notes_on_the_results": {"notes": ["VASP then relaxed the perfect cell and five of the defect's structures in HSE06, on the same lattice. The perfect cell's atoms moved by up to 0.02 Å, which gained 0.02 eV, and the defect's structures were given the same moves beforehand. The valence-band top is the perfect cell's highest level, moved by r²SCAN's step from its k-point to the true top. The gap of 3.03 eV is HSE06's by our DFT code on r²SCAN's structure, plus the 0.02 eV by which relaxing widened it at the cell's k-point.", "With r²SCAN, VASP also relaxed the states that are stable or nearly so in a larger supercell, of 175 atoms whose images lie 12.8 Å apart, and corrected them likewise. That changed their energies by −0.03 eV at +3, +0.03 eV at +2, +0.07 eV at +1, −0.11 eV at 0 and −0.08 eV at −1. HSE06 wasn't run in that cell, and its energies at those charges are given the same changes.", "As the Fermi level rises through the gap, the defect's charge goes from +3 to +2, then +1, then −1. (+3/+2) lies 0.51 eV above the valence-band top and 2.52 eV below the conduction-band bottom. (+2/+1) lies 0.77 eV above the valence-band top and 2.26 eV below the conduction-band bottom. (+1/−1) lies 1.05 eV above the valence-band top and 1.98 eV below the conduction-band bottom. It takes more than one electron at once (negative U), and there the charge 0 lies 0.25 eV higher.", "Counting from the valence-band top, the study from r²SCAN's energies, in HSE06's gap of 3.01 eV on r²SCAN's structure, has (+3/+2) at 0.19 eV; (+2/0) at 0.85 eV; (0/−1) at 0.98 eV. That study's energy at a charge of 0 isn't plain r²SCAN's, whose self-interaction tends to spread a carrier. The trapped hole's energy is taken from its orbital, as calculated in the same structure without that carrier.", "At a charge of −1, it has 3 O at 1.65 Å, where In had 6 O at 2.18 Å (of which 3 O are now 2.83 Å away), and lies 0.8 Å off the site. At a charge of +1, it has 4 O at 1.67 to 1.70 Å, where In had 6 O at 2.18 Å (of which 2 O are now 2.57 to 3.12 Å away), and lies 0.6 Å off the site, and one O atom has moved 1.6 Å towards the defect's site, and two O have formed a bond of 1.50 Å. At a charge of +2, with one unpaired electron and 84% of the atoms' spin on two O, it has 4 O at 1.64 to 1.68 Å, where In had 6 O at 2.18 Å (of which 2 O are now 2.55 to 2.90 Å away), and lies 0.7 Å off the site, and one O atom has moved 1.7 Å towards the defect's site, and two O have formed a bond of 1.43 Å. At a charge of +3, it has 4 O at 1.62 to 1.71 Å, where In had 6 O at 2.18 Å (of which 2 O are now 2.62 Å away), and lies 0.8 Å off the site, and one O atom has moved 1.8 Å towards the defect's site, and two O have formed a bond of 1.43 Å.", "The defect's own relaxation in HSE06 gained 0.09 eV at +3, 0.06 eV at +2, 0.04 eV at +1, 0.03 eV at 0 and 0.04 eV at −1. With self-interaction taken out, the study in r²SCAN traps a hole 0.98 eV from the valence-band top, at a charge of 0. Methods can differ by half an eV or more on such a carrier, even on one structure.", "The following capture's numbers are only for information, and aren't settled, since one of its two states isn't counted as stable. At a charge of 0 the defect can capture an electron from the conduction-band bottom, which frees 2.23 eV. The atoms then move, by 2.9 amu^½ Å in mass-weighted distance, and give 1.26 eV to phonons, so the emission peaks at 0.97 eV. Of that relaxation, 0.33 eV is the correction for the cell's size, mostly for the ions' polarisation beyond it. The motion and its forces are only those within the cell. By the forces that set off that motion, the phonons' mean energy is 49 meV, and so the Huang–Rhys factor is 26. That makes the band 0.59 eV wide at half its height in the cold, and 0.68 eV at 300 K. The two states' parabolas cross 0.19 eV up, which is the classical barrier to capture without light. Any error in HSE06's gap passes into these energies. This capture is at the level (0/−1), 0.80 eV above the valence-band top and 2.23 eV below the conduction-band bottom. That isn't among the levels above, since the state at a charge of 0 misses being stable by 0.25 eV where it comes nearest. In that state, with one unpaired electron and 81% of the atoms' spin on one O, it has 3 O at 1.62 to 1.65 Å, where In had 6 O at 2.18 Å (of which 3 O are now 2.84 to 2.92 Å away), and lies 0.9 Å off the site.", "In the study in r²SCAN, the last hole at a charge of +3 is bound hardly more deeply, if at all, than one that traps itself in the perfect crystal, which gains perhaps 0.25 eV with its self-interaction avoided. So it may belong or pass to the host, and that charge may not be stable. HSE06 often makes so wide a gap too narrow, by a few tenths of an eV or, in the widest, by over 2 eV, so levels may lie further from one edge or both than is given, and one just inside the true gap may be missed.", "The functionals r²SCAN, HSE06 and DD-RSH-CAM agree that this defect can turn positive (a donor level) or negative (an acceptor level), but not on its charges: in r²SCAN it is stable at a charge of +3, +2, 0 and −1; in HSE06 at +3, +2, +1 and −1; in DD-RSH-CAM at +3, +2, +1, 0 and −1. A level counts here however deep it is, and needn't dope the crystal. Further charges may be stable in r²SCAN. Of the levels that can be compared, (+3/+2) differs most: r²SCAN, HSE06 and DD-RSH-CAM put it 6%, 17% and 36% of the way up their gaps, and differ by 30% of the gap. These results aren't independent: each hybrid starts from r²SCAN's structures and spins and tries no other charge, and r²SCAN takes HSE06's band edges.", "Across a series of dopants on In's site in this crystal, r²SCAN, HSE06 and DD-RSH-CAM only partly agree on the trend of the levels that all three give as values. Among 10 dopants, 23 pairs of those levels have the same charges and lie at least 5% of the gap apart in some functional, and all three put 18 of these pairs in the same order. That leaves out any level that one of them doesn't settle, on which they may agree less. On whether a dopant can turn positive, negative, both or neither anywhere in the gap, they agree for 10 of the 11 whose stable charges all three give."]}, "run_times": {"this_property": ["Our DFT code, r²SCAN single point (7 atoms, 121 k-points): 4 s on 4 vCPUs (AMD EPYC).", "Our DFT code, HSE06 single point with band energies (7 atoms, 121 k-points, bands at 3 k-points): 31 s on 16 vCPUs (AMD EPYC).", "Our DFT code, r²SCAN single point with band energies (7 atoms, 432 k-points, bands at 4 k-points): 5 s on 4 vCPUs (AMD EPYC).", "Our DFT code, r²SCAN DFPT Γ-point phonons, permittivity and Born charges with their ground state (7 atoms, 256 k-points, further k-points of its own for the field's response): 15 s on 16 vCPUs (AMD EPYC).", "pydefect, finite-size charge corrections, 45 runs: 2 to 5 s each on 4 vCPUs, summing to 1.8 min.", "Its runs, timed or not, include those on the perfect crystal, and the semilocal search for the defect's structures."]}}